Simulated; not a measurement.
{"formula": "CuMoO3F2", "space_group": "P2_1/m", "property": "effective masses", "method": {"name": "r²SCAN without spin–orbit coupling or phonons, as the bare bands' conductivity masses, averaged over each edge's carriers at 300 K", "program": "The DFT code and BoltzTraP2 26.3.1", "known_error": "We have no test on magnets or on bands as narrow as its electrons' and holes', whose masses depend strongly on the functional, and whose real carriers often hop as small polarons."}, "notes": ["A carrier's mass is the harmonic mean over directions.", "The distance to the next band is the least at one k-point, among the states within 0.1 eV of the edge.", "The moments are held in their order, which a real crystal may have lost at 300 K. Another order, even of nearly the same energy, can halve or double a heavy mass.", "Values are capped at 50 mₑ. A heavier mass is only rough, and the interpolation's noise can make it far too light.", "The remaining notes are on the crystal's structure and ground state.", "r²SCAN can choose the wrong magnetic order, or give one to a crystal that really has none."], "caution": "Some of these results are doubtful; see the notes after them.", "values": {"electron_mass_mₑ": 16, "electron_masses_by_direction_mₑ": {"along a": 9.9, "along b": 12, "normal to the ab plane": "over 50"}, "electron_density_of_states_mass_mₑ": 16, "effective_density_of_conduction_states_at_300_K_per_cm3": 1.7e+21, "distance_to_the_next_conduction_band_of_its_spin_eV": 0.0, "hole_mass_mₑ": 11, "hole_masses_by_direction_mₑ": {"along a": 4.0, "along b": 47, "normal to the ab plane": "over 50"}, "hole_density_of_states_mass_mₑ": 10, "effective_density_of_valence_states_at_300_K_per_cm3": 8.3e+20, "distance_to_the_next_valence_band_of_its_spin_eV": 0.0}, "structure": {"cell": {"a": 3.656, "b": 9.633, "c": 5.223, "beta": 105.74}, "sites": [["Cu", "2a", 0, 0, 0], ["Mo", "2e", 0.2147, 0.25, 0.5277], ["O", "2e", 0.7442, 0.25, 0.6191], ["O", "4f", 0.1247, 0.1106, 0.3097], ["F", "4f", 0.3402, 0.1085, 0.8577]], "relaxed_in": "r²SCAN", "starting_structure": "a calculated one from the Open Quantum Materials Database"}, "ground_state": {"method": "r²SCAN", "program": "dft", "energy_above_hull_meV_per_atom": 0, "magnetic_order": "antiferromagnetic"}, "notes_on_the_results": {"notes": ["Electrons: 9.86 mₑ along a, 12.3 along b and 200 normal to the ab plane, with a harmonic mean of 16.0. Their density-of-states mass, with all bands and valleys, is 16.5 mₑ. At the edge's own wavevector, the next band of its spin lies 0.11 eV higher. Among the states within 0.1 eV of the edge, that vertical distance falls to zero.", "Holes: 4.04 mₑ along a, 46.6 along b and 130 normal to the ab plane, with a harmonic mean of 10.8. Their density-of-states mass, with all bands and valleys, is 10.3 mₑ. At the edge's own wavevector, the next band of its spin lies 0.02 eV lower. Among the states within 0.1 eV of the edge, that vertical distance falls to zero.", "The gap of these bands, 1.84 eV, is well under HSE06's, 4.12, but HSE06 can overstate the gaps of such compounds, so either may be the nearer.", "The magnetic cell is twice as large as the crystal's primitive cell. That folds the bands, so the next band can be the same one, brought from another wavevector.", "The remaining notes are on the crystal's structure and ground state.", "Without a U, the gap in r²SCAN of a compound with moments on an open d shell can be several times too narrow."]}, "run_times": {"this_property": ["r²SCAN single point with band energies, 6 runs (28 atoms, 108 k-points, spin-polarised): from 16 s (bands at 1 k-point) to 64 s (bands at 320 k-points) on 16 vCPUs (AMD EPYC), summing to 4.4 min.", "BoltzTraP2, band interpolation and Boltzmann transport (28 atoms, 16 bands, 392 irreducible k-points): 7 s on 4 vCPUs (Intel Xeon).", "Together these used 70 vCPU-minutes."]}}